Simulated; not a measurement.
{"formula": "AgAsO3", "space_group": "R-3", "property": "electric field gradients and quadrupole couplings", "method": {"name": "r²SCAN", "program": "dft", "known_error": "In our tests on 74 crystals, 83 quadrupole couplings of various elements lay typically 10% from the measured ones, and within 25% four times in five, though small ones can be far off."}, "notes": ["The gradients are for atoms at rest. Vzz is the tensor's principal value of largest size. A coupling is the size of eQVzz/h, for the isotope's tabulated quadrupole moment Q (Stone, IAEA, INDC(NDS)-0833, 2021).", "The remaining notes are on the crystal's structure and ground state.", "r²SCAN puts Cu's and Ag's filled d levels too high, so such a compound's gap is typically 0.8 to 1.5 eV too narrow, and can close."], "caution": "The crystal's structure or ground state is in some doubt; see the notes after the results.", "structure": {"cell": {"a": 4.899, "c": 17.199}, "sites": [["Ag", "6c", 0, 0, 0.1451], ["As", "6c", 0, 0, 0.3355], ["O", "18f", 0.0034, 0.3855, 0.9397]], "relaxed_in": "r²SCAN", "starting_structure": "a calculated one from the Materials Project"}, "values": {"sites": {"Ag": {"Vzz_1e21_V_per_m2": -3.48, "asymmetry": 0.0}, "As": {"Vzz_1e21_V_per_m2": 1.37, "asymmetry": 0.0, "Vzz_axis": "along c", "isotope": "75As", "quadrupole_coupling_size_MHz": 10.3, "highest_NQR_line_MHz": 5.15}, "O": {"Vzz_1e21_V_per_m2": -12.0, "asymmetry": 0.7, "isotope": "17O", "quadrupole_coupling_size_MHz": 7.43, "highest_NQR_line_MHz": 2.07}}}, "ground_state": {"method": "r²SCAN", "program": "dft", "energy_above_hull_meV_per_atom": 0, "magnetic_order": "none"}, "notes_on_the_results": {"notes": ["By Löwdin's projections, As's p orbital along the axis of Vzz holds 0.66 electrons, and the two across it 0.66 each on average. These counts move charge from anions to cations, so they compare only between sites with like neighbours, and to about 0.03 electron. In our tests an imbalance of under 0.2 electron followed the gradient poorly.", "The remaining notes are on the crystal's structure and ground state.", "Learned potentials relaxed some other structures of this formula and put them higher, and DFT didn't calculate them, so one may still be lower."]}, "run_times": {"this_property": ["r²SCAN single point with electric field gradients (10 atoms, 320 k-points): 10 s on 4 vCPUs (AMD EPYC).", "r²SCAN single point (10 atoms, 320 k-points): 13 s on 4 vCPUs (AMD EPYC).", "Together these used 92 vCPU-seconds."]}}